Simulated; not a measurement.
{"formula": "Sr3Pt4Ge4", "space_group": "Immm", "property": "plasma frequency and Fermi velocity", "method": {"name": "r²SCAN", "program": "The DFT code and BoltzTraP2 26.3.1", "known_error": "In our tests on 28 metals, its plasma frequencies missed the measured ones by 13% in the median and were mostly too high, most of all in the magnets Fe and FeSn, at 1.7 and 2.6 times the measured."}, "notes": ["BoltzTraP2 interpolated the bands from 1056 irreducible k-points. The sums over the Fermi surface are at 300 K, without spin–orbit coupling. The plasma frequency is Drude's, unscreened. All electrons are taken to have one mean free path λ, which isn't calculated. Correlations that make electrons heavier are left out."], "values": {"plasma_frequency_eV": 3.8, "rms_fermi_velocity_1e5_m_per_s": 5.54, "resistivity_times_mean_free_path_1e-16_ohm_m2": 20.1, "lowest_plasma_frequency_eV": 2.3, "highest_plasma_frequency_eV": 4.6, "resistivity_times_mean_free_path_along_best_axis_1e-16_ohm_m2": 14.1, "resistivity_times_mean_free_path_along_worst_axis_1e-16_ohm_m2": 56.2}, "structure": {"cell": {"a": 4.341, "b": 4.462, "c": 24.833}, "sites": [["Sr", "2a", 0, 0, 0], ["Sr", "4j", 0.5, 0, 0.1461], ["Pt", "4i", 0, 0, 0.2471], ["Pt", "4j", 0.5, 0, 0.4011], ["Ge", "4i", 0, 0, 0.4503], ["Ge", "4j", 0.5, 0, 0.301]], "relaxed_in": "r²SCAN", "starting_structure": "a calculated one from the Open Quantum Materials Database"}, "ground_state": {"method": "r²SCAN", "program": "dft", "energy_above_hull_meV_per_atom": 36, "magnetic_order": "none"}, "notes_on_the_results": {"notes": ["The plasma frequency is 4.60 eV along a, 4.10 along b and 2.30 along c, with a root mean square of 3.80. On their own k-mesh, these sums have 0.39 states per eV and atom at the Fermi level.", "The resistivity times λ is 14.1 × 10⁻¹⁶ Ω m² along a, 16.5 along b and 56.2 along c, with a harmonic mean of 20.1."]}, "run_times": {"this_property": ["r²SCAN single point with band energies, 7 runs (11 atoms, 200 k-points): from 13 s (bands at 75 k-points) to 38 s (bands at 1,056 k-points) on 16 vCPUs (AMD EPYC), summing to 2.5 min.", "BoltzTraP2, band interpolation and Boltzmann transport, 4 runs (11 atoms, 9 bands): from 5 s (75 irreducible k-points) to 11 s (1,056 irreducible k-points) on 4 vCPUs (AMD EPYC), summing to 27 s.", "Together these used 41 vCPU-minutes."]}}